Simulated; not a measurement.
{"formula": "Ca4AuN2", "space_group": "Cmcm", "property": "orbital make-up of the electronic states", "method": {"name": "r²SCAN, with Löwdin's projections of the states", "program": "our DFT code", "known_error": "In our tests on 61 crystals, our DFT code and VASP agreed within 0.05 eV on a centre and 1 point on a share nine times in ten, but another choice of orbitals often changes a share by 10 to 60% of itself, and typically moves a centre by 0.1 eV, or by 0.3 for an early metal's d and 0.7 for a metal's p."}, "notes": ["Our DFT code projects the states on free atoms' orbitals, made orthogonal by Löwdin's method, and our own script averages over energy, so counts and shares are approximate.", "A shell's centre is the mean energy of the middle 80% of its filled states, over all its element's atoms, and its marks are the means around their 10% and 90% points. Its count includes its share of the bonds, so a formally empty shell has one too.", "What a shell has below the lowest energy that is counted, as in the 2s bands of N, O and F, is left out, so its count can be short.", "Energies are from the Fermi level, and states are counted down to −12 eV. A shell may have gaps between its marks, so its centre is a mean and needn't be a level. Weight in a distant band can pull a mark far out, and the centre too.", "Densities of states are of both spins, and are converged to about 5%, except beside narrow peaks and in dips. Those at the Fermi level are averaged over about 0.1 eV, so beside a steep edge they take in its tail.", "The empty d shell of Ca is projected on for the shares, and not for the counts.", "The d shell of Ca is wide enough to take in part of the neighbours' states, so its weight at the Fermi level can be too high.", "These states are calculated without spin–orbit coupling, which would split Au 5d."], "caution": "Some of these results are doubtful; see the notes after them.", "values": {"filled_shells": {"Au 5d": {"electrons_per_atom": 9.9, "centre_eV": -5.05, "lower_mark_eV": -5.2, "upper_mark_eV": -4.8}, "N 2p": {"electrons_per_atom": 4.8, "centre_eV": -1.86, "lower_mark_eV": -2.6, "upper_mark_eV": -1.4}}, "states_at_the_fermi_level_per_eV_per_atom": 0.25, "mean_states_per_eV_per_atom_in_ranges_from_the_fermi_level": {"−1.5 to 0 eV": 0.28, "−0.3 to 0 eV": 0.28, "0 to 0.3 eV": 0.3, "0 to 1.5 eV": 0.44}, "shares_at_the_fermi_level_percent": {"Ca 3d": 39, "N 2p": 15, "Au 5d": 1, "the rest": 45}, "states_at_the_fermi_level_per_eV_per_atom_of_its_element": {"Ca 3d": 0.17, "Au 5d": 0.02, "N 2p": 0.14}}, "structure": {"cell": {"a": 3.683, "b": 12.137, "c": 12.665}, "sites": [["Ca", "4a", 0, 0, 0], ["Ca", "4c", 0, 0.4249, 0.25], ["Ca", "8f", 0, 0.2583, 0.5971], ["Au", "4c", 0, 0.1188, 0.25], ["N", "8f", 0, 0.3642, 0.066]], "relaxed_in": "r²SCAN", "starting_structure": "a calculated one from the Alexandria database"}, "ground_state": {"method": "r²SCAN", "program": "our DFT code", "energy_above_hull_meV_per_atom": 83, "magnetic_order": "none"}, "notes_on_the_results": {"notes": ["Within 1.5 eV of the Fermi level the density of states, per eV and atom and averaged over about 0.1 eV, is highest (2.16) at the lower end of that range. Unaveraged, it is under 0.002, as in a gap or a very light band, from about −1.09 to −0.69 eV.", "The rest of the states lies in shells that aren't named, such as most elements' outer s, or in no orbital, as between the atoms. At the Fermi level it is so large that the named shells are a poor description. Most metals' empty p shells aren't projected on, so their neighbours' counts and shares take in part of that weight."]}, "run_times": {"this_property": ["Our DFT code, r²SCAN single point with density of states, 2 runs (14 atoms, 300 k-points, 2,166-point k-mesh for the density of states): 49 to 60 s each on 16 vCPUs (AMD EPYC).", "Of these, the runs added for the analysis of the shells (methods run: r²SCAN) used 16 vCPU-minutes.", "Of these, the runs added for the analysis of the Fermi level (methods run: r²SCAN) used 13 vCPU-minutes.", "A calculation may also rest on runs that weren't added for it."]}}